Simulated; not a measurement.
{"property": "XPS core-level shifts at a defect", "host": "silicon", "formula": "Si", "space_group": "Fd-3m", "defect": "Bi on a site of Si next to an interstitial Si", "symbol": "Bi_Si–Si_i(-1)", "charge": -1, "series": ["Core-level shifts of Bi in silicon", "Core-level shifts of the host's atoms around a guest on a site of Si next to an interstitial Si in silicon"], "method": "Every value is calculated by DFT, and not measured, in the plane-wave PAW program VASP 6.6.1. The cell has 216 sites, on a lattice from r²SCAN in our DFT code, with one mean-value k-point, a cutoff of 320 eV and the PAW files Bi_d and Si_GW. The start is the lowest state of this charge in an earlier search of many sites, shapes and spins, in r²SCAN and HSE06. Its relaxation is in the meta-GGA r²SCAN, as a closed shell. That state's bonds, charges and core levels are used to choose at most three atoms, within 5.5 Å of the defect. On that structure, r²SCAN, the screened hybrid HSE06 and the GGA PBEsol give each one's binding energy as the difference of two total energies (ΔSCF), without and with a whole core hole. Its electron leaves the cell, the valence electrons relax, and the atoms and the other core electrons are held. The hole has no spin, and there is no spin–orbit coupling. Such an energy holds a constant of the PAW file, so only its shift is given, from a reference in the same supercell. Our own code aligns each cell with the perfect one by its far atoms' core levels, and takes out the potential of a charged defect's images, as Kumagai and Oba's point charges (Phys. Rev. B 89, 195205) in the crystal's calculated static permittivity. The warm-ups start from neutral atoms' density, which in a charged cell draws a harmless warning from VASP's mixer (BRMIX).", "definitions": "A positive shift is to a higher binding energy. It's that between two peaks of one sample, with one Fermi level, in the limit of few defects. A defect that moves the Fermi level also moves all the peaks together, which isn't counted. A charged defect's own potential is counted, with no screening by free carriers or by a nearby defect of the other sign. The initial-state part is from the Kohn–Sham core level in the ground state, and the screening part is the rest, which is negative where the electrons screen the hole better than at the reference. The final state is the one that an SCF with a closed shell reached, and there are no satellites, widths or intensities. Few atoms lie beside a dilute defect, so a shift doesn't show that its peak could be seen. A small v is a vacancy.", "lab_check": "This method missed its lab check, whose mark was a mean miss of 25%. On 36 shifts of a host's atom with one or two known bonds changed, r²SCAN's mean miss was 0.63 eV, or 56% of the measured shifts' mean size (59% in HSE06 and 52% in PBEsol). Of the 34 that were measured at 0.3 eV or more, it gave 33 the right sign and 1 almost no shift, but it gave the smaller shift of Si–H in silicon the wrong sign. All are lines of O, C, Si, Ge or As, so no metal's line was checked, and none was measured at a lone defect in a bulk crystal. They are of the same bond at a surface, at an interface or in a film, where its strain, screening and charge differ. Our shift was too large in 13 of the 14 where our defect was charged (mostly O–H), and too small in 15 of the 22 where it was neutral. On 6 shifts between two forms of a guest, mostly in heavily doped or implanted samples, r²SCAN's mean miss was 2.55 eV (89%), with every sign right. Most of that miss is from two shifts in SiO₂ between forms of opposite charge, which it made about 2.5 times too large.", "known_error": "In our tests in r²SCAN, a cell about twice as large moved 35 shifts at 16 charged defects by a mean 0.02 eV (1.5% of their mean size) and at most 0.08, and 12 shifts at 6 neutral ones by a mean 0.04 eV (6%) and at most 0.15, at a deep defect in silicon. A cutoff of 600 eV with harder PAW files for the light elements moved 20 shifts by a mean 0.01 eV (0.7%). Like atoms' core levels in the perfect cells differ by up to 0.04 eV, and mostly by under 0.01, so a shift of under 0.1 eV means little. Searching 61 defects again, with three times the random moves, found a lower state at 7 of their 183 stable charges (4%).", "notes": ["With one k-point, atoms that should be alike beside a deep defect in silicon can differ in their places and shifts, and the most shifted of them is the one given. ", "Bi's PAW file holds its 5s and 5p shells frozen. It wasn't tested, but in our tests on gas molecules such files made W's and Pt's 4f shifts 31 and 4% larger than all-electron ΔSCF's in PySCF.", "In our tests on a few gas molecules, the frozen core of this PAW file for Si made Si 2p shifts about 10% larger than all-electron ΔSCF's in PySCF with bonds to F or Cl, and about 20% with bonds to O."], "lines": [{"line": "Bi 4f", "atom": "Bi2", "which": "the defect's own Bi", "neighbours_in_r²SCAN": "7 Si at 2.52 to 3.24 Å", "against": "the line of Bi_Si(+1) in the same crystal", "note": "With the hole the far atoms feel only part of the charge that they do of a hole in the perfect crystal (66% in PBEsol). So some charge may have fallen towards that hole, or another final state may lie close by, and this shift is less sure.", "shift_eV": {"r²SCAN": -1.8, "HSE06": -1.9, "PBEsol": -1.56}, "agreement_between_methods": "The three methods agree on the sign. They span 0.34 eV, or 19% of their mean size.", "parts_in_r²SCAN_eV": {"initial_state": -1.42, "screening": -0.38}, "alignment_and_images_included_in_r²SCAN_eV": -0.37, "reference_sites_in_r²SCAN": [{"neighbours": "4 Si at 2.62 Å"}]}, {"line": "Si 2p", "atom": "Si1", "which": "part of the defect itself, on no site of Si's own or sharing one", "neighbours_in_r²SCAN": "3 Si at 2.28 to 2.34 Å and 1 Bi at 2.52 Å", "against": "the line of Si in the perfect crystal", "shift_eV": {"r²SCAN": -0.73, "HSE06": -0.76, "PBEsol": -0.64}, "agreement_between_methods": "The three methods agree on the sign. They span 0.12 eV, or 17% of their mean size.", "parts_in_r²SCAN_eV": {"initial_state": -0.54, "screening": -0.19}, "alignment_and_images_included_in_r²SCAN_eV": -0.11, "reference_sites_in_r²SCAN": [{"neighbours": "4 Si at 2.36 Å"}]}], "structure_in_r²SCAN": {"shape": "One Si lies between the sites, with 3 Si at 2.28 to 2.34 Å and 1 Bi at 2.52 Å. One Bi lies between the sites, with 7 Si at 2.52 to 3.24 Å. One Si lies between the sites, with 4 Si at 2.27 to 2.45 Å and 1 Bi at 3.06 Å. A 4-fold site of Si is empty, 1.29 Å from the Si, 1.43 Å from the Bi and 3.64 Å from the Si. A 4-fold site of Si is empty, 2.67 Å from the Si, 1.73 Å from the Bi and 1.35 Å from the Si. The two empty sites are 2.36 Å apart. Of the host's other atoms, these have drawn apart: Si–Si from 2.36 to 3.43 Å.", "largest_force_eV_per_Å": 0.02, "triplet_above_the_closed_shell_at_this_structure_and_k_point_eV": 0.36, "nearest_and_most_shifted_atoms": {"columns": "atom, x, y and z (Å from the defect's middle), and initial-state shift (eV; Bi 4f and Si 2p) from its own site in the perfect crystal, or for one of the defect's own atoms from its reference", "rows": ["Si1 -0.322 -0.327 1.717 -0.54", "Bi2 -0.734 -0.727 -0.736 -1.42", "Si3 1.429 1.428 -0.974 -0.34", "Si4 1.302 1.301 1.289 -0.55", "Si5 0.626 -2.319 2.303 -0.30", "Si6 -2.314 0.622 2.303 -0.30", "Si7 1.947 -0.720 -2.034 -0.01", "Si8 -0.719 1.950 -2.036 -0.01", "Si9 3.128 3.128 -0.964 -0.18", "Si10 -2.530 -2.531 -0.914 -0.39", "Si11 1.980 -0.957 3.633 -0.31", "Si12 -0.956 1.978 3.633 -0.31", "Si13 -3.642 -0.884 -2.140 -0.20", "Si14 -0.883 -3.644 -2.139 -0.20", "Si15 -2.159 0.545 -3.387 -0.15", "Si16 0.545 -2.161 -3.387 -0.15", "Si17 3.312 0.478 -3.525 -0.44", "Si18 0.481 3.313 -3.526 -0.44", "Si19 3.318 -2.300 4.917 -0.40", "Si20 -2.300 3.317 4.917 -0.40"]}, "references": {"Bi_Si(+1)": "One Bi lies on a 4-fold site of Si, with 4 Si at 2.62 Å."}, "primitive_cell_Å": ["0.0000 2.7221 -2.7221", "-2.7221 -2.7221 0.0000", "0.0000 2.7221 2.7221"], "supercell_matrix": [[-3, -6, -3], [-3, 0, 3], [-3, 0, -3]], "nearest_image_Å": 16.3}, "run_times": ["r²SCAN relaxation in VASP, with core levels and a triplet's single point, 2 runs (216 to 217 atoms): 765 to 862 s each on 16 vCPUs (AMD EPYC).", "r²SCAN relaxation of the perfect cell in VASP, with core levels and Bader charges (216 atoms): 466 s on 16 vCPUs (AMD EPYC).", "r²SCAN single point in VASP, and its Bader charges in critic2 (216 atoms): 447 s on 16 vCPUs (Intel Xeon).", "r²SCAN single points without a core hole and with each, in VASP, from a semilocal warm-up, 3 runs (216 to 217 atoms): 469 to 700 s each on 16 vCPUs (AMD EPYC, Intel Xeon).", "HSE06 single point without a core hole, in VASP, from a semilocal warm-up, 3 runs (216 to 217 atoms): 1,029 to 1,251 s each on 16 vCPUs (AMD EPYC).", "HSE06 single point with a core hole, in VASP, from a semilocal warm-up, 4 runs (216 to 217 atoms): 870 to 1,666 s each on 16 vCPUs (AMD EPYC).", "PBEsol single points without a core hole and with each, in VASP, from a semilocal warm-up, 3 runs (216 to 217 atoms): 253 to 595 s each on 16 vCPUs (AMD EPYC, Intel Xeon).", "PBEsol single point without a core hole, in VASP, from a semilocal warm-up (216 atoms): 156 s on 16 vCPUs (AMD EPYC)."]}